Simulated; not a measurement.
{"formula": "ZrNi5", "space_group": "F-43m", "property": "surface energy and work function", "of": {"face": "(1 1 0)", "terminations": ["2 Ni, with ZrNi3 at 1.18 Å beneath it as cut", "ZrNi3, with 2 Ni at 1.18 Å beneath it as cut"]}, "method": {"name": "r²SCAN on a slab", "program": "dft", "known_error": "In our r²SCAN tests on four faces of Fe and Ni, work functions were 0.25 to 1.0 eV too low, and Fe's mean surface energy matched measurement; other magnets' are untested."}, "notes": ["Those differ slightly, which adds to the error of any difference between the runs, and can by itself fail a check.", "The slab was started in the crystal's magnetic order, and no other was tried at the face.", "The surface stress is rough: in our test on one face of a metal, it went from 0.8 to 1.9 N/m with the mesh and the thickness.", "The moments are sizes, for each element's outermost atoms, however deep those lie. Each is within a sphere whose radius is about 0.4 of its atom's shortest bond, so a change in that bond at the face changes the value by that alone.", "The cut breaks 41.6 Ni–Ni (2.32 to 2.75 Å) and 28.8 Zr–Ni (2.76 to 2.88 Å) bonds per nm², for the two new faces together.", "The slab's two sides differ, so its energy and stress are their means, and any pair of numbers is in the order of the terminations.", "The slab is bare and stoichiometric. A learned potential (PET-OMat) chose its cut and starting positions, from which r²SCAN relaxed it, with its middle held. A reconstruction may have been missed, and no other thickness was tried.", "The remaining notes are on the crystal's structure and ground state.", "r²SCAN can give a metal moments that are too large, or that the real one lacks, and can choose the wrong order."], "structure": {"cell": {"a": 6.647}, "sites": [["Zr", "4a", 0, 0, 0], ["Ni", "4c", 0.25, 0.25, 0.25], ["Ni", "16e", 0.6235, 0.6235, 0.6235]], "relaxed_in": "r²SCAN", "starting_structure": "a calculated one from the Materials Project", "slab": {"atoms": 30, "thickness_A": 11.8, "surface_cell": {"a": 4.7, "b": 6.65, "gamma": 90.0}}}, "values": {"mean_surface_energy_J_per_m2": 2.38, "work_function_eV": [4.24, 4.04], "mean_tensile_surface_stress_averaged_over_directions_N_per_m": 2.1, "outer_atoms_move_out_from_slab_middle_A": [{"Ni": -0.08}, {"Zr": -0.2, "Ni": {"least": -0.38, "greatest": -0.08}}], "moment_within_spheres_of_topmost_atoms_μB": [{"Ni": 0.59}, {"Ni": 0.58}], "their_moment_within_spheres_in_the_crystal_μB": [{"Ni": 0.32}, {"Ni": {"least": 0.32, "greatest": 0.7}}]}, "ground_state": {"method": "r²SCAN", "program": "dft", "energy_above_hull_meV_per_atom": 0, "magnetic_order": "ferromagnetic"}, "notes_on_the_results": {"notes": ["Another cut of this face gives 2.41 J/m²."]}, "run_times": {"this_property": ["The learned potential PET-OMat, first guess at the structure, which DFT may not use (6 atoms): 11 s on 4 vCPUs (Intel Xeon).", "The learned potential PET-OMat, screening and relaxations of candidate slabs, 3 runs (at most 96 atoms): from 50 s (1 face) to 2.5 min (7 faces) on 16 vCPUs (AMD EPYC), summing to 4.2 min.", "r²SCAN relaxation in a fixed cell (18 atoms, 64 k-points, spin-polarised, cell with vacuum, 4 steps): 1.9 min on 4 vCPUs (Intel Xeon 6975P-C).", "r²SCAN relaxation in a fixed cell, 4 runs (spin-polarised, cell with vacuum): from 1.7 min (24 atoms, 64 k-points, 4 steps) to 6.3 min (36 atoms, 40 k-points, 5 steps) on 16 vCPUs, summing to 13 min.", "r²SCAN single point, 2 runs (spin-polarised): 2.0 min (6 atoms, 2,448 k-points) and 7.6 min (18 atoms, 144 k-points, cell with vacuum) on 4 vCPUs.", "r²SCAN single point, 4 runs (spin-polarised): from 6 s (24 atoms, 144 k-points, cell with vacuum) to 11 s (36 atoms, 84 k-points, cell with vacuum) on one H100 GPU, summing to 31 s.", "r²SCAN single point, 3 runs (spin-polarised): from 90 s (48 atoms, 81 k-points, cell with vacuum) to 4.1 min (12 atoms, 1,428 k-points) on 16 vCPUs, summing to 8.3 min.", "r²SCAN single point (6 atoms, 2,880 k-points, spin-polarised): 11 min on 4 vCPUs (Intel Xeon 6975P-C).", "r²SCAN relaxation in a fixed cell (60 atoms, 24 k-points, spin-polarised, cell with vacuum, 5 steps): 7.9 min on 16 vCPUs (Intel Xeon).", "r²SCAN single point, 2 runs (spin-polarised): 3.7 min (60 atoms, 54 k-points, cell with vacuum) and 5.4 min (12 atoms, 1,512 k-points) on 16 vCPUs.", "Together these used 13 vCPU-hours and 31 s of an H100.", "These runs were for 6 cuts of its faces together."]}}